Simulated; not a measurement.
{"formula": "Sc2SnC", "space_group": "P6_3/mmc", "property": "Mössbauer parameters", "of": {"nucleus": "119Sn"}, "method": {"name": "r²SCAN", "program": "dft", "known_error": "In our tests its isomer shifts missed 27 measured ones by 0.12 mm/s on average, and its splittings were typically a quarter off, and too large for tin(II)."}, "notes": ["The parameters are for atoms at rest. Velocities are for the γ ray of 23.87 keV. The splitting has the sign of eQVzz, for the excited level's tabulated quadrupole moment Q of −132 mb (Stone, IAEA, INDC(NDS)-0833, 2021).", "The isomer shift is against CaSnO₃ or SnO₂, from the density at the nucleus by a straight line that is fitted to the measured shifts of 27 sites. How well it ranks similar crystals hasn't been tested.", "Spin–orbit coupling is left out, which can move the gradients at and beside Sn. In our tests it moved some heavy elements' by next to nothing, and Bi's in Bi₂Se₃ by over half."], "structure": {"cell": {"a": 3.378, "c": 14.766}, "sites": [["Sc", "4f", "1/3", "2/3", 0.5819], ["Sn", "2c", "1/3", "2/3", 0.25], ["C", "2a", 0, 0, 0]], "relaxed_in": "r²SCAN", "starting_structure": "a calculated one, made by putting other elements into a structure from the Materials Project or the Crystallography Open Database and relaxing it with the learned potential PET-OMat"}, "values": {"sites": {"Sn": {"isomer_shift_mm_per_s": 2.22, "quadrupole_splitting_mm_per_s": 3.07, "Vzz_1e21_V_per_m2": -37.1, "asymmetry": 0, "Vzz_axis": "along c"}}}, "ground_state": {"method": "r²SCAN", "program": "dft", "energy_above_hull_meV_per_atom": 0, "magnetic_order": "none"}, "notes_on_the_results": {"notes": ["By Löwdin's projections, Sn's valence shell holds 1.54 s and 2.98 p electrons, of which the p orbital along the axis of Vzz holds 1.34 electrons, and the two across it 0.82 each on average. These counts move charge from anions to cations, so they compare only between sites with like neighbours, and to about 0.03 electron. In our tests such counts followed large changes of a gradient, but not always those of about 10%. In a few test crystals an s electron was worth about +3.6 mm/s of shift, and a p electron −0.4."]}, "run_times": {"this_property": ["r²SCAN single point with electric field gradients (8 atoms, 3,456 k-points): 8 s on 16 vCPUs (AMD EPYC).", "r²SCAN single point with electric field gradients (8 atoms, 1,805 k-points): 14 s on 4 vCPUs (AMD EPYC).", "r²SCAN single point (8 atoms, 900 k-points): 17 s on 4 vCPUs (AMD EPYC).", "Together these used 4.2 vCPU-minutes."]}}